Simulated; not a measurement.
{"formula": "Ti3SiN", "space_group": "Cmcm", "property": "vacancy", "of": {"defect": "Si vacancy", "charge": 0}, "method": {"name": "r²SCAN supercell, relaxed in a fixed cell", "program": "dft", "known_error": "In 25 pure metals the vacancy's energy was 0.3 eV from the measured one on average and up to 1.1 eV off; no alloy or metallic compound was checked, and of magnetic compounds only two oxides, whose O vacancies were 0.3 and 0.9 eV too high."}, "notes": ["It is in a supercell of 60 atoms that repeats every 9.4 Å.", "In the compound the chemical potential of Si is at most its element's, and wherever it is lower, the vacancy costs less by as much."], "caution": "Some of these results are doubtful; see the notes after them.", "structure": {"cell": {"a": 3.123, "b": 10.369, "c": 8.037}, "sites": [["Ti", "4c", 0, 0.0503, 0.25], ["Ti", "8f", 0, 0.37, 0.0483], ["Si", "4c", 0, 0.7458, 0.25], ["N", "4a", 0, 0, 0]], "relaxed_in": "r²SCAN", "starting_structure": "a calculated one, made by putting other elements into a structure from the Materials Project or the Crystallography Open Database and relaxing it with the learned potential PET-OMat"}, "values": {"formation_energy_with_its_atom_put_in_its_element_eV": 3.41, "the_same_with_no_atom_moved_eV": 3.55, "element_as": "Si (space group Fd-3m)", "change_of_net_moment_muB": null}, "ground_state": {"method": "r²SCAN", "program": "dft", "energy_above_hull_meV_per_atom": 0, "magnetic_order": "none"}, "notes_on_the_results": {"notes": ["Relaxing moves the nearest atoms: 8 Ti by 0.01 Å outwards on average.", "A learned potential (PET-OMat) gave DFT its first guess, and found no other low minimum by pushing the atoms around this vacancy.", "It came out with a moment of 0.7 μB, which isn't settled, since r²SCAN gives false moments to some non-magnetic metals."]}, "run_times": {"this_property": ["The learned potential PET-OMat, relaxations of a supercell with a vacancy (59 atoms, 1 defect position): 43 s on 16 vCPUs (Intel Xeon).", "r²SCAN relaxation in a fixed cell, 3 runs (3×3×3 k-mesh): from 40 s (59 atoms, 5 steps) to 43 s (59 atoms, spin-polarised, 3 steps) on 16 vCPUs, summing to 2.0 min.", "r²SCAN single point, 5 runs: from 11 s (10 atoms, 1,080 k-points) to 2.3 min (59 atoms, 180 k-points, spin-polarised) on 16 vCPUs, summing to 6.9 min.", "r²SCAN single point (10 atoms, 162 k-points): 13 s on 4 vCPUs (Intel Xeon).", "Together these used 2.6 vCPU-hours.", "Its runs, timed or not, include those on the perfect crystal, but not any shared ones behind its element's energy."]}}